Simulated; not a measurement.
{"formula": "CaY3Au4", "space_group": "R-3m", "property": "Mössbauer parameters", "of": {"nucleus": "197Au"}, "method": {"name": "r²SCAN", "program": "dft", "known_error": "Those of linear gold(I) were 11 to 38% too small, and those of square-planar gold(III) up to 1.9 mm/s off, most of all where the measured one is near zero."}, "notes": ["Spin–orbit coupling is left out, which can move the gradients at and beside Au. In our tests it moved some heavy elements' by next to nothing, and Bi's in Bi₂Se₃ by over half.", "The line was fitted to shifts from −1.47 to +2.45 mm/s, so one outside that range may be further off."], "caution": "Some of these results are doubtful; see the notes after them.", "structure": {"cell": {"a": 5.067, "c": 24.91}, "sites": [["Ca", "3a", 0, 0, 0], ["Y", "3b", 0, 0, 0.5], ["Y", "6c", 0, 0, 0.2523], ["Au", "6c", 0, 0, 0.1302], ["Au", "6c", 0, 0, 0.3785]], "relaxed_in": "r²SCAN", "starting_structure": "a calculated one from the Alexandria database"}, "values": {"sites": {"Au1": {"isomer_shift_mm_per_s": null, "quadrupole_splitting_mm_per_s": 0.15, "Vzz_1e21_V_per_m2": 1.45, "asymmetry": 0, "Vzz_axis": "along c (along its bonds to Ca and Y)"}, "Au2": {"isomer_shift_mm_per_s": null, "quadrupole_splitting_mm_per_s": -0.2, "Vzz_1e21_V_per_m2": -1.85, "asymmetry": 0, "Vzz_axis": "along c (towards a neighbouring Y)"}}}, "ground_state": {"method": "r²SCAN", "program": "dft", "energy_above_hull_meV_per_atom": 35, "magnetic_order": "none"}, "notes_on_the_results": {"notes": ["The parameters are for atoms at rest. Velocities are for the γ ray of 77.3 keV. The splitting has the sign of eQVzz, for the ground level's tabulated quadrupole moment Q of +547 mb (Stone, IAEA, INDC(NDS)-0833, 2021). A site's number counts its element's sites in the structure's order.", "At Au1 the isomer shift comes out as +5.73 mm/s.", "At Au1, a coarser mesh of k-points changes the quadrupole splitting by 0.02 mm/s.", "At Au2 the isomer shift comes out as +6.56 mm/s.", "By Löwdin's projections in the DFT code, Au1's d orbitals hold 9.61 electrons, and dxy + dx²−y² − (dxz + dyz)/2 − dz² is 0.00, with z along the axis of Vzz; Au2's d orbitals hold 9.62 electrons, and dxy + dx²−y² − (dxz + dyz)/2 − dz² is +0.01, with z along the axis of Vzz. These counts move charge from anions to cations, so they compare only between sites with like neighbours, and to about 0.03 electron. A positive imbalance makes Vzz more positive, but uneven p orbitals, which aren't counted, often outweigh it.", "The isomer shift is against a source in Pt, from the density at the nucleus by a straight line that is fitted to the measured shifts of 12 sites. It misses those by nearly a fifth of their range, so the shift isn't given as a value."]}, "run_times": {"this_property": ["r²SCAN single point with electric field gradients (8 atoms, 2,048 k-points): 50 s on 4 vCPUs (Intel Xeon).", "r²SCAN single point with electric field gradients on a coarser k-mesh as a check (8 atoms, 1,323 k-points): 39 s on 4 vCPUs (Intel Xeon).", "r²SCAN single point (8 atoms, 500 k-points): 18 s on 4 vCPUs (AMD EPYC).", "Together these used 7.1 vCPU-minutes."]}}